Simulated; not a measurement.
{"formula": "Ag5ZnAl2", "space_group": "Pbam", "property": "plasma frequency and Fermi velocity", "method": {"name": "r²SCAN", "program": "The DFT code and BoltzTraP2 26.3.1", "known_error": "In our tests on 28 metals, its plasma frequencies missed the measured ones by 13% in the median and were mostly too high, most of all in the magnets Fe and FeSn, at 1.7 and 2.6 times the measured."}, "notes": ["BoltzTraP2 interpolated the bands from 936 irreducible k-points. The sums over the Fermi surface are at 300 K, without spin–orbit coupling. The plasma frequency is Drude's, unscreened. All electrons are taken to have one mean free path λ, which isn't calculated. Correlations that make electrons heavier are left out."], "values": {"plasma_frequency_eV": 7.08, "rms_fermi_velocity_1e5_m_per_s": 12.1, "resistivity_times_mean_free_path_1e-16_ohm_m2": 12.3, "lowest_plasma_frequency_eV": 6.39, "highest_plasma_frequency_eV": 7.4, "resistivity_times_mean_free_path_along_best_axis_1e-16_ohm_m2": 11.4, "resistivity_times_mean_free_path_along_worst_axis_1e-16_ohm_m2": 14.4}, "structure": {"cell": {"a": 5.559, "b": 10.808, "c": 4.318}, "sites": [["Ag", "2a", 0, 0, 0], ["Ag", "4g", 0.1046, 0.2576, 0], ["Ag", "4h", 0.1714, 0.6134, 0.5], ["Zn", "2c", 0, 0.5, 0], ["Al", "4h", 0.1681, 0.8694, 0.5]], "relaxed_in": "r²SCAN", "starting_structure": "a calculated one from the Alexandria database"}, "ground_state": {"method": "r²SCAN", "program": "dft", "energy_above_hull_meV_per_atom": 26, "magnetic_order": "none"}, "notes_on_the_results": {"notes": ["The plasma frequency is 7.40 eV along c, 7.39 along b and 6.39 along a, with a root mean square of 7.08. On their own k-mesh, these sums have 0.21 states per eV and atom at the Fermi level.", "The resistivity times λ is 11.4 × 10⁻¹⁶ Ω m² along c, 11.6 along b and 14.4 along a, with a harmonic mean of 12.3."]}, "run_times": {"this_property": ["r²SCAN single point with band energies, 8 runs (16 atoms, 180 k-points): from 11 s (bands at 64 k-points) to 96 s (bands at 468 k-points) on 16 vCPUs, summing to 4.3 min.", "BoltzTraP2, band interpolation and Boltzmann transport, 4 runs (16 atoms, 8 bands): from 17 s (64 irreducible k-points) to 23 s (368 irreducible k-points) on 4 vCPUs (Intel Xeon), summing to 75 s.", "Together these used 73 vCPU-minutes."]}}